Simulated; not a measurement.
{"formula": "Cu2PdO4", "space_group": "P-1", "property": "phonon spectrum", "method": {"name": "harmonic phonons by finite displacements in r²SCAN", "program": "The DFT code for the forces and phonopy 4.13 for the interpolation, with our own scripts for the force constants and sums", "known_error": "In our tests of r²SCAN on magnetic insulators, mostly with a U, the highest optical frequency at Γ, without any longitudinal shift, was typically 1% from the measured one and at worst 35% (17 crystals), and the entropy, which lacks the spins' part, up to 22% too low (4)."}, "notes": ["The force constants are from frozen waves at 12 distinct wavevectors, on a superlattice that is at least 9 Å across.", "On a superlattice under 10 Å across the displacements may be off by 5% or more, since it has few of the long waves on which they rest.", "The sums over the modes are given whether or not the crystal survives to each temperature, and leave out anharmonicity, thermal expansion and the spins' part.", "An instability between the calculated wavevectors could be missed, as could a weak one to a uniform strain.", "The Debye temperature is that of a Debye spectrum with the same mean frequency, and can lie far from the usual one, which rests on the sound waves.", "The dispersion's lines are in the reciprocal axes of the conventional cell, and run from Γ up to the wave that doubles the primitive cell. A point with * is interpolated, which is least sure for the lowest branches, and can make a real mode imaginary. On a superlattice under 10 Å across, a low mode with * can be off by half or more, as one was in our test of HfVGe. Without the LO–TO splitting, its longitudinal modes may be too low at ζ = 0, and any interpolated point is less sure.", "Wavevectors q are in the reciprocal axes of the conventional cell.", "The remaining notes are on the crystal's structure and ground state.", "r²SCAN binds monovalent Cu in oxides too weakly against divalent Cu and the metal, by about 0.1 eV for each Cu atom in our test against measurement. So it makes Cu₂O unstable against CuO and Cu, though the real one is stable.", "r²SCAN can choose the wrong magnetic order, or give one to a crystal that really has none."], "caution": "Some of these results are doubtful; see the notes after them.", "structure": {"cell": {"a": 3.11, "b": 4.99, "c": 5.246, "alpha": 66.26, "beta": 80.75, "gamma": 85.03}, "sites": [["Cu", "2i", 0.3253, 0.3035, 0.4316], ["Pd", "1a", 0, 0, 0], ["O", "2i", 0.1136, 0.4235, 0.7422], ["O", "2i", 0.4296, 0.037, 0.2446]], "relaxed_in": "r²SCAN", "starting_structure": "a calculated one from the Alexandria database"}, "values": {"has_imaginary_modes": false, "highest_frequency_cm-1": 617, "optical_frequencies_at_gamma_cm-1": [152, 154, 176, 217, 260, 265, 300, 366, 392, 404, 420, 433, 475, 480, 546, 562, 579, 586], "frequencies_at_zone_boundary_cm-1": {"q = (0, 1/2, 1/2)": [70, 89, 128, 146, 177, 181, 198, 212, 261, 338, 378, 390, 400, 429, 447, 453, 487, 528, 562, 580, 603], "q = (0, 0, 1/2)": [76, 92, 115, 135, 149, 176, 188, 208, 273, 324, 372, 385, 412, 433, 459, 465, 495, 514, 572, 574, 617], "q = (0, 1/2, 0)": [87, 100, 114, 152, 152, 172, 208, 216, 270, 316, 365, 374, 410, 445, 446, 466, 478, 556, 565, 567, 583], "q = (1/2, 1/2, 1/2)": [109, 136, 164, 177, 178, 216, 246, 258, 289, 296, 394, 395, 400, 405, 460, 464, 501, 528, 547, 577, 590], "q = (1/2, 1/2, 0)": [114, 136, 146, 160, 189, 206, 226, 252, 306, 336, 366, 374, 431, 447, 452, 474, 487, 494, 564, 581, 609], "q = (1/2, 0, 0)": [115, 143, 178, 190, 192, 223, 235, 250, 283, 324, 372, 396, 419, 422, 463, 464, 487, 495, 560, 590, 596], "q = (1/2, 0, 1/2)": [128, 138, 168, 187, 192, 209, 210, 256, 291, 336, 387, 402, 417, 443, 450, 458, 462, 520, 553, 567, 592]}, "dispersion_cm-1": {"(ζ, 0, 0)": {"ζ = 0": [0, 0, 0, 152, 154, 176, 217, 260, 265, 300, 366, 392, 404, 420, 433, 475, 480, 546, 562, 579, 586], "ζ = 1/8*": [33, 45, 81, 158, 162, 182, 218, 256, 263, 313, 365, 398, 408, 422, 430, 477, 492, 543, 559, 579, 589], "ζ = 1/4": [73, 91, 142, 163, 184, 202, 222, 251, 259, 341, 360, 398, 405, 425, 444, 477, 501, 530, 557, 583, 593], "ζ = 3/8*": [104, 131, 161, 180, 198, 224, 230, 251, 264, 339, 364, 395, 413, 424, 459, 470, 490, 511, 560, 587, 596], "ζ = 1/2": [115, 143, 178, 190, 192, 223, 235, 250, 283, 324, 372, 396, 419, 422, 463, 464, 487, 495, 560, 590, 596]}, "(0, ζ, 0)": {"ζ = 0": [0, 0, 0, 152, 154, 176, 217, 260, 265, 300, 366, 392, 404, 420, 433, 475, 480, 546, 562, 579, 586], "ζ = 1/8*": [29, 31, 56, 148, 154, 173, 218, 250, 270, 304, 363, 395, 400, 420, 439, 474, 480, 548, 562, 578, 586], "ζ = 1/4*": [56, 60, 108, 139, 152, 168, 212, 241, 272, 310, 359, 392, 402, 424, 450, 469, 479, 553, 560, 574, 586], "ζ = 3/8*": [80, 83, 126, 145, 152, 167, 203, 231, 270, 314, 361, 382, 408, 433, 455, 464, 478, 556, 561, 571, 584], "ζ = 1/2": [87, 100, 114, 152, 152, 172, 208, 216, 270, 316, 365, 374, 410, 445, 446, 466, 478, 556, 565, 567, 583]}, "(0, 0, ζ)": {"ζ = 0": [0, 0, 0, 152, 154, 176, 217, 260, 265, 300, 366, 392, 404, 420, 433, 475, 480, 546, 562, 579, 586], "ζ = 1/8*": [22, 33, 51, 143, 155, 180, 206, 258, 263, 309, 365, 394, 401, 423, 434, 476, 482, 540, 565, 576, 593], "ζ = 1/4*": [43, 65, 97, 130, 155, 179, 188, 245, 266, 322, 364, 396, 399, 428, 440, 475, 488, 529, 569, 574, 605], "ζ = 3/8*": [63, 93, 105, 143, 152, 161, 189, 224, 271, 326, 367, 390, 407, 432, 451, 471, 493, 519, 571, 574, 614], "ζ = 1/2": [76, 92, 115, 135, 149, 176, 188, 208, 273, 324, 372, 385, 412, 433, 459, 465, 495, 514, 572, 574, 617]}}, "density_of_states": {"bin_width_cm-1": 40, "percent_of_modes": [0, 2, 6, 9, 10, 8, 7, 2, 5, 8, 10, 10, 6, 5, 12, 1]}, "mean_frequency_cm-1": 343, "mean_frequency_by_element_cm-1": {"Cu": 206, "Pd": 241, "O": 437}, "debye_temperature_of_the_mean_frequency_K": 658, "widest_gap_cm-1": 0, "zero_point_energy_meV_per_atom": 63.8, "vibrational_free_energy_meV_per_atom": {"50 K": 64, "100 K": 62, "200 K": 54, "298 K": 38, "600 K": -47, "1000 K": -216}, "vibrational_entropy_J_per_K_mol_atoms": {"50 K": 0.9, "100 K": 4.2, "200 K": 12.0, "298 K": 19.0, "600 K": 34.2, "1000 K": 46.4}, "isochoric_heat_capacity_J_per_K_mol_atoms": {"50 K": 2.4, "100 K": 7.4, "200 K": 15.4, "298 K": 19.5, "600 K": 23.3, "1000 K": 24.3}, "isochoric_specific_heat_at_298_K_J_per_g_K": 0.459, "mean_on_site_force_constant_N_per_m": {"Cu": 199, "Pd": 467, "O": 194}, "rms_displacement_along_one_axis_at_298_K_Å": {"Cu": 0.074, "Pd": 0.057, "O": 0.076}, "rms_displacement_along_one_axis_at_0_K_Å": {"Cu": 0.04, "Pd": 0.03, "O": 0.053}, "rms_displacement_by_axis_at_298_K_Å": {"Cu": {"a": 0.076, "b": 0.069, "c": 0.073}, "Pd": {"a": 0.057, "b": 0.059, "c": 0.056}, "O": {"a": 0.078, "b": 0.074, "c": 0.076}}}, "ground_state": {"method": "r²SCAN", "program": "dft", "energy_above_hull_meV_per_atom": 81, "magnetic_order": "antiferromagnetic"}, "notes_on_the_results": {"notes": ["With so small a gap the electrons are smeared by 0.15 eV, as a metal's are, which can put some of them across it.", "The band gap in r²SCAN is too small for Born charges, so the LO–TO splitting is left out near Γ, and the top of each band of modes may be too low. So may the highest frequency, and any gap between the bands may be too wide or not be real.", "The zone's boundary is listed only where a wave doubles the cell. The softest mode there has 42% of its kinetic energy on Pd, 37% on Cu and 20% on O.", "The spectrum has no gap wider than 6 cm⁻¹.", "The forces are those of its calculated antiferromagnetic order at 0 K.", "The remaining notes are on the crystal's structure and ground state.", "The crystal's relaxation began in space group C2/m with 7 atoms in the primitive cell, and didn't keep that symmetry.", "The pattern of the opposed spins is in doubt, since the order that was lowest in rougher runs seems to lack a change of structure by which the ground state gained.", "Against the structure on which the magnetic orders were first compared, the lowest one's relaxation strains the crystal by up to 11.2% and shifts atoms by up to 0.16 Å.", "Without a U, the gap in r²SCAN of a compound with moments on an open d shell can be several times too narrow."]}, "run_times": {"this_property": ["r²SCAN single point, 153 runs (spin-polarised): from 18 s (7 atoms, 1,280 k-points) to 7.1 min (28 atoms, 320 k-points) on 16 vCPUs, summing to 4.1 h.", "phonopy, phonon spectrum and thermal properties from given force constants (7 atoms): 2 s on 4 vCPUs (AMD EPYC).", "phonopy, phonon density of states from given force constants (7 atoms): 2 s on 4 vCPUs (AMD EPYC).", "phonopy, phonon dispersion from given force constants (7 atoms): 1 s on 4 vCPUs (AMD EPYC).", "Together these used 66 vCPU-hours."]}}